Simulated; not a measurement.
{"formula": "LiYCu2P2", "space_group": "P-3m1", "property": "surface energy and work function", "of": {"face": "(1 0 -1 0)", "termination": "half a plane of LiY, with CuP at 1.14 Å beneath it as cut"}, "method": {"name": "r²SCAN on a slab", "program": "dft", "known_error": "In our r²SCAN tests, work functions were 0.2 eV too low on average and up to 0.7 (37 faces of 16 crystals), and five elements' mean surface energies within 21% of measurement; compounds' are untested."}, "notes": ["The surface stress is rough: in our test on one face of a metal, it went from 0.8 to 1.9 N/m with the mesh and the thickness.", "The cut leaves half of one plane on each side, and a face that ends in a whole plane can have very different values.", "The cut breaks 11.5 Li–Cu (2.55 Å), 11.5 Li–P (2.77 Å), 11.5 Y–Cu (3.16 Å), 11.5 Y–P (2.87 Å), 7.6 Cu–P (2.33 Å) and 7.6 Li–Y (3.30 Å) bonds per nm², for the two new faces together.", "The slab is bare and stoichiometric. A learned potential (PET-OMat) chose its cut and starting positions, from which r²SCAN relaxed it. A reconstruction may have been missed, and no other thickness was tried."], "caution": "Some of these results are doubtful; see the notes after them.", "values": {"surface_energy_J_per_m2": 1.32, "work_function_eV": 1.99, "tensile_surface_stress_averaged_over_directions_N_per_m": 0.0, "outer_atoms_move_out_from_slab_middle_A": {"Li": -0.43, "Y": -0.28}}, "structure": {"cell": {"a": 3.964, "c": 6.599}, "sites": [["Li", "1a", 0, 0, 0], ["Y", "1b", 0, 0, 0.5], ["Cu", "2d", "1/3", "2/3", 0.1689], ["P", "2d", "1/3", "2/3", 0.7634]], "relaxed_in": "r²SCAN", "starting_structure": "a calculated one from the Materials Project", "slab": {"atoms": 60, "thickness_A": 17.2, "surface_cell": {"a": 6.6, "b": 7.93, "gamma": 90.0}}}, "ground_state": {"method": "r²SCAN", "program": "dft", "energy_above_hull_meV_per_atom": 0, "magnetic_order": "none"}, "notes_on_the_results": {"notes": ["Relaxing forms new Cu–P bonds of 2.38 Å in place of severed ones.", "It moves Cu atoms by up to 1.6 Å, so the values are of a face that has rearranged, and may no longer end as it was cut."]}, "run_times": {"this_property": ["The learned potential PET-OMat, first guess at the structure, which DFT may not use (6 atoms): 10 s on 4 vCPUs (AMD EPYC).", "The learned potential PET-OMat, screening and relaxations of candidate slabs, 3 runs (at most 112 atoms): from 67 s (1 face) to 3.3 min (12 faces) on 16 vCPUs (AMD EPYC), summing to 5.6 min.", "r²SCAN relaxation in a fixed cell, 4 runs (cell with vacuum): from 39 s (24 atoms, 60 k-points, 5 steps) to 2.1 min (30 atoms, 50 k-points, 6 steps) on 16 vCPUs, summing to 6.3 min.", "r²SCAN single point, 7 runs: from 25 s (12 atoms, 1,232 k-points) to 3.7 min (60 atoms, 56 k-points, cell with vacuum) on 16 vCPUs, summing to 8.1 min.", "r²SCAN single point (6 atoms, 2,464 k-points): 1.8 min on 4 vCPUs (Intel Xeon).", "Together these used 5.5 vCPU-hours.", "These runs were for 4 cuts of its faces together."]}}